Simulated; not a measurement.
{"formula": "Rb2AgNbS4", "space_group": "Fddd", "property": "point defect", "of": {"defect": "Ag on Nb's site"}, "method": {"name": "HSE06 supercell at one k-point, with the atoms held where r²SCAN+rVV10 left them after a search in PBEsol, and corrected for its size", "program": "VASP 6.6.1, with our DFT code for the band gap and the permittivities, and pydefect 0.10.1 for the correction", "known_error": "This sort of defect wasn't checked systematically, but donors' levels deeper than 0.1 eV were 0.3 eV from measured ones on average, and anion vacancies' 0.5 eV; it binds localised holes less deeply than our study in r²SCAN, by up to 2 eV in the widest gaps."}, "notes": ["Charges from +2 to −4 were calculated, in a supercell of 48 atoms whose images lie 11.1 Å apart. There, at one mean-value k-point, away from Γ, VASP relaxed 25 defect structures with PBEsol, and then, with r²SCAN+rVV10, the best at each charge that the defect held. A relaxation stops, often at its first step in the second functional, once it is predicted to gain under 4 meV more in the first or 8 meV in the second, and that gain is counted. One that runs out of steps may have up to 50 meV left. The size correction (after Kumagai and Oba) uses a static permittivity of 5.6 to 7.9 by axis.", "Where Ag has a partly filled d or f shell, its levels are less sure, since its structures and spins come from semilocal functionals, and a hybrid too can misplace such a shell.", "Each charge's spin was chosen at a k-point that splits degenerate levels, and in PBEsol unless another came close there, so a higher one may be the true one. Only the nearest neighbours are listed, so longer bonds may be left out.", "The remaining notes are on the crystal's structure and ground state.", "r²SCAN+rVV10 puts Cu's and Ag's filled d levels too high, so such a compound's gap is typically 0.6 to 1.1 eV too narrow, and can close."], "caution": "Some of these results are doubtful; see the notes after them.", "values": {"host_band_gap_eV": 3.13, "stable_charges": [1, 0, -1, -2], "transition_levels": [{"charges": "+1/0", "above_valence_band_eV": 0.34, "below_conduction_band_eV": 2.79}, {"charges": "0/-1", "above_valence_band_eV": 1.34, "below_conduction_band_eV": 1.79}, {"charges": "-1/-2", "above_valence_band_eV": 2.39, "below_conduction_band_eV": 0.74}]}, "structure": {"origin_choice": 2, "cell": {"a": 5.906, "b": 13.459, "c": 23.266}, "sites": [["Rb", "16g", 0.125, 0.125, 0.4443], ["Ag", "8a", 0.125, 0.125, 0.125], ["Nb", "8b", 0.125, 0.125, 0.625], ["S", "32h", 0.0917, 0.2737, 0.9322]], "relaxed_in": "r²SCAN+rVV10", "starting_structure": "a measured one from the Crystallography Open Database"}, "ground_state": {"method": "r²SCAN+rVV10", "program": "our DFT code", "energy_above_hull_meV_per_atom": 0, "magnetic_order": "none"}, "notes_on_the_results": {"notes": ["VASP then ran HSE06 on six of the defect's structures and on the perfect cell, with the atoms held. Those are the states that were stable in r²SCAN or might become so, with any other spin that lay lowest in PBEsol but that neither of the two could hold, and the hybrid hasn't tested any other charge. The valence-band top is the perfect cell's highest level, moved by r²SCAN's step from its k-point to the true top, and the gap of 3.1 eV is HSE06's by our DFT code.", "As the Fermi level rises through the gap, the defect's charge goes from +1 to 0, then −1, then −2. (+1/0) lies 0.34 eV above the valence-band top and 2.79 eV below the conduction-band bottom. (0/−1) lies 1.34 eV above the valence-band top and 1.79 eV below the conduction-band bottom. (−1/−2) lies 2.39 eV above the valence-band top and 0.74 eV below the conduction-band bottom.", "Counting from the valence-band top, the study from r²SCAN+rVV10's energies, in the same gap, has (+1/0) at 0.41 eV; (0/−1) unsettled at 1.25 eV; (−1/−2) at 2.66 eV. That study's energy at a charge of −1 isn't plain r²SCAN's, whose self-interaction tends to spread a carrier. The trapped hole's energy is taken from its orbital, as calculated in the same structure without that carrier.", "At a charge of −2, it has 4 S at 2.42 to 2.75 Å and 1 Ag at 2.92 Å, where Nb had 4 S at 2.29 Å and 1 Ag at 2.95 Å, and lies 0.9 Å off the site, and 2 S atoms have moved 0.8 to 0.9 Å off their sites, and two S have formed a bond of 2.15 Å. At a charge of −1, with one unpaired electron and 83% of the atoms' spin on three S and one Ag, it has 3 S at 2.34 to 2.44 Å, where Nb had 4 S at 2.29 Å (of which 1 S is now 2.94 Å away), and lies 0.8 Å off the site, and one S atom has moved 1.1 Å off its site, and two S have formed a bond of 2.11 Å. At a charge of 0, it has 3 S at 2.29 to 2.38 Å, where Nb had 4 S at 2.29 Å (of which 1 S is now 3.11 Å away), and lies 0.8 Å off the site, and one S atom has moved 1.4 Å off its site, and two S have formed a bond of 2.04 Å. At a charge of +1, with one unpaired electron and 50% of the atoms' spin on two S, it has 3 S at 2.27 to 2.38 Å, where Nb had 4 S at 2.29 Å (of which 1 S is now 3.21 Å away), and lies 1.0 Å off the site, and one S atom has moved 1.5 Å off its site, and two S have formed a bond of 2.00 Å.", "With self-interaction taken out, the study in r²SCAN traps a hole 2.66 eV from the valence-band top, at a charge of −1. Methods can differ by half an eV or more on such a carrier, even on one structure.", "HSE06 often makes so wide a gap too narrow, by a few tenths of an eV or, in the widest, by over 2 eV, so levels may lie further from one edge or both than is given, and one just inside the true gap may be missed."]}, "run_times": {"this_property": ["Our DFT code, r²SCAN single point, 2 runs (16 atoms): 11 s (20 k-points) and 24 s (120 k-points) on 4 vCPUs (AMD EPYC).", "Our DFT code, r²SCAN single point with band energies (16 atoms, 20 k-points, bands at 64 k-points): 11 s on 16 vCPUs (AMD EPYC).", "Our DFT code, r²SCAN single point with band energies (16 atoms, 20 k-points, bands at 20 k-points): 22 s on 4 vCPUs (AMD EPYC).", "Our DFT code, HSE06 single point with band energies (16 atoms, 24 k-points, bands at 2 k-points): 3.4 min on 16 vCPUs (AMD EPYC).", "Our DFT code, r²SCAN single point with band energies (16 atoms, 75 k-points, bands at 4 k-points): 19 s on 4 vCPUs (AMD EPYC).", "Our DFT code, r²SCAN DFPT Γ-point phonons, permittivity and Born charges with their ground state (16 atoms, 40 k-points, further k-points of its own for the field's response): 55 s on 16 vCPUs (AMD EPYC).", "pydefect, finite-size charge corrections, 39 runs: 2 to 6 s each on 4 vCPUs, summing to 1.9 min.", "Its runs, timed or not, include those on the perfect crystal, and the semilocal search for the defect's structures."]}}